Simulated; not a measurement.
{"formula": "ScMn4P2", "space_group": "P4_2/mnm", "property": "magnetic ordering temperature, exchange couplings and magnons", "method": {"name": "r²SCAN linear response, with a classical Monte Carlo", "program": "The DFT code and UppASD 6.0.2"}, "notes": ["The spins are turned slightly, with all the electrons free to relax, and the energy is mapped on E = −Σ J e·e over pairs of unit vectors, so a positive J favours parallel spins.", "The model leaves out anisotropy, which can hold a collinear order against a small gain.", "The Curie–Weiss temperature is much rougher than an ordering temperature, and can have the wrong sign where couplings compete.", "A coupling's neighbours are the number of such pairs that an atom of its first site has, on average.", "The remaining notes are on the crystal's structure and ground state.", "r²SCAN can give a metal moments that are too large, or that the real one lacks, and can choose the wrong order."], "caution": "Some of these results are doubtful; see the notes after them.", "structure": {"cell": {"a": 7.141, "c": 3.716}, "sites": [["Sc", "2a", 0, 0, 0], ["Mn", "8i", 0.1577, 0.5899, 0], ["P", "4f", 0.2938, 0.2938, 0]], "relaxed_in": "r²SCAN", "starting_structure": "a calculated one, made by putting other elements into a structure from the Materials Project or the Crystallography Open Database and relaxing it with the learned potential PET-OMat"}, "values": {"neel_temperature_K": null, "mean_field_temperature_K": null, "curie_weiss_temperature_K": -1540, "model_keeps_the_order": false, "magnon_bandwidth_meV": null, "mean_spins_with_what_they_induce_μB": {"Mn": 2.65}, "chief_couplings": [{"pair": "Mn–Mn", "distance_Å": 2.55, "neighbours": 1, "spins": "parallel", "J_meV": -27.2}, {"pair": "Mn–Mn", "distance_Å": 2.59, "neighbours": 1, "spins": "parallel", "J_meV": -199.2}, {"pair": "Mn–Mn", "distance_Å": 2.61, "neighbours": 4, "spins": "opposed", "J_meV": -19.1}, {"pair": "Mn–Mn", "distance_Å": 3.72, "neighbours": 2, "spins": "parallel", "J_meV": 38.2}, {"pair": "Mn–Mn", "distance_Å": 4.51, "neighbours": 2, "spins": "parallel", "J_meV": -20.3}, {"pair": "Mn–Mn", "distance_Å": 4.53, "neighbours": 2, "spins": "parallel", "J_meV": -19.1}, {"pair": "Mn–Mn", "distance_Å": 4.63, "neighbours": 4, "spins": "opposed", "J_meV": -20.9}, {"pair": "Mn–Mn", "distance_Å": 7.55, "neighbours": 1, "spins": "parallel", "J_meV": 22.1}]}, "ground_state": {"method": "r²SCAN", "program": "dft", "energy_above_hull_meV_per_atom": 40, "magnetic_order": "antiferromagnetic"}, "notes_on_the_results": {"notes": ["In this calculation it is a metal. The moment on Sc (0.18 μB) counts as induced, and not as a spin. Induced moments are by Hirshfeld's partitioning.", "All of one atom's couplings add up to: Mn −53.0 meV. In such a sum each counts as positive where it favours this order. The model fades them out between 12 and 24 Å, and each sum is of the faded ones, though the chief couplings are given whole. Couplings that aren't listed change these sums markedly. In the model, parallel spins lie 172 meV per spin above this order, with the structure held.", "Cooled in UppASD, the model ends in a spiral or canted state, 240 meV per spin below this order. In that state the Mn–Mn pairs at 2.59 Å that are parallel in this order have a mean cosine of −0.88, and the Mn–Mn pairs at 2.61 Å that are opposed in this order have a mean cosine of +0.05.", "In a classical Monte Carlo (UppASD) the cooled state orders at 829 K, against 1650 K in mean field. Since that state isn't the collinear order that was calculated, neither of its temperatures is given as a value. Couplings from small turns may not hold so far from the calculated order, so they suggest only that turning some spins would lower it.", "The response is on a k-mesh of 500 points, with a smearing of 0.1 eV.", "A metal's distant couplings converge slowly. In our test on 142 metals of up to 16 atoms, by the force theorem, a k-mesh 1.5 times as fine, with the couplings faded out by 36 Å, changed the mean-field temperature by a median 1%. It changed those stiffnesses and magnon speeds that we would give as values by a median 3%, and one in ten by over 14%, and it reversed the order's stability against small turns in 9 of the metals."]}, "run_times": {"this_property": ["r²SCAN single point (14 atoms, 72 k-points, spin-polarised, light settings): 16 s on 4 vCPUs (Intel Xeon).", "r²SCAN single point with exchange couplings (14 atoms, 500 k-points, spin-polarised): 32 min on 16 vCPUs (Intel Xeon).", "UppASD, classical Heisenberg Monte Carlo temperature scan with the model's ground state (8 spins and 9,812 couplings per cell, supercells of some thousands of spins): 14 min on 4 vCPUs (AMD EPYC).", "Together these used 9.6 vCPU-hours."]}}